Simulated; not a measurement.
{"step": "N• + H₂ → N–H + H", "site": "a dangling bond on N, backed by two Si and one Ga", "place": "1.4 Å into the amorphous Si₃N₄ from interface 1, the metal face, (0001), of Al₀.₂₅Ga₀.₇₅N under Si₃N₄", "stack": "Si₃N₄ on the polar faces of Al₀.₂₅Ga₀.₇₅N", "series": ["the step X• + H₂ → X–H + H (X is the site's own atom), at the dangling bonds in a stack of Si₃N₄ on the polar faces of Al₀.₂₅Ga₀.₇₅N", "X• + H₂ → X–H + H (X is the site's own atom), at the dangling bond that H158 leaves in a stack of Si₃N₄ on the polar faces of Al₀.₂₅Ga₀.₇₅N, and in stacks of the same bonding, by the channel's share of Al"], "model": "The clean cell has 292 atoms and is 11.5 × 11.5 Å in the plane. It repeats 12 Å of Al₀.₂₅Ga₀.₇₅N and 11 Å of amorphous Si₃N₄, with no vacuum. In the plane the Al₀.₂₅Ga₀.₇₅N has r²SCAN's lattice constant of GaN (a = 3.184 Å). About a quarter of each plane's cations are Al, at random, but its band edges are an ordered alloy's. The film is one small network of about 3.0 g/cm³, which stands in for the glass. 10% of its atoms are H, which its band edges and permittivity leave out. Interface 1 has ten Ga–N and three Al–N bonds to the film. Interface 2 has seven N–Si bonds to the film, with three threefold N atoms left unbonded to it. Both faces' bonding was chosen by counting electrons, to fill every bond and to offset the crystal's polarisation. In r²SCAN the highest filled level, which lies mostly on N in the film, is 0.5 eV over the channel's valence edge. The cell has one twofold N atom, five fourfold N atoms and one fivefold Si atom. The cell has the bonds of a model of Si₃N₄ on the polar faces of GaN. That is one of 48 networks that were annealed by switching bonds under a model of springs, with 21 H atoms on chosen sorts of site. The learned potential PET-MAD relaxed the lowest, and r²SCAN chose among eight for a low energy, a clean gap, a small field in the channel and a usual density. The cell was aged until 47 anneals and pushes with PET-MAD proposed nothing that r²SCAN put 0.01 eV lower. r²SCAN then relaxed its atoms and its period. A real interface has many local structures, and this is only one.", "method": "Plane-wave PAW DFT in our DFT code, with waves that fade out about a cutoff of 510 eV and end at 561, the one k-point (¼, ¼, ¼) and 0.01 eV of Gaussian smearing. A model of springs sketched routes for this step, with its possible partners and the sides from which they meet. PET-MAD and another learned potential followed those, and proposed 3 routes. The meta-GGA r²SCAN took a single point at each one's top, and relaxed the ends of each, with all atoms free in a fixed lattice. It ran a climbing-image nudged elastic band of five inner images on 2 of them, and the one with about the lowest top is given, with a preference for the named bonds and for low ends. The screened hybrid HSE06 then relaxed that route's ends and band again. The values in the double range-separated hybrid HISS and the long-range corrected hybrid LC-ωPBE are single points on HSE06's structures. The values in r²SCAN+rVV10 and the GGA RPBE are single points on r²SCAN's structures. The periodic images of each stage's fitted dipole are removed by this study's own model of layered dielectrics. Every functional's start, top and end were solved with a search for lower electronic states. This is one step at one site of one model, and another mechanism can be lower. The energies have no vibrations, tunnelling or temperature.", "known_errors": "Against 10 measured activation energies of H₂'s reaction with dangling bonds and of the H's loss, with zero-point terms, HSE06 was 0.35 eV off on average (16% of their size). That missed our marks, but beat predicting no change between like cases. The others' mean misses were: HISS 0.36 eV (17%), r²SCAN 0.39 eV (18%). At the Si and Ge of a channel, its barriers counted from H₂ in the gas were on average 0.33 eV too low (21%), and its energies to free an H atom 0.48 eV too high (18%). Some of the measured barriers count from H₂ dissolved in the oxide, which could move that first error by 0.1 eV (6%) either way. Those are all in Si, SiGe, SiC or SiO₂, and no other material's, passivant's or step's energy was checked. In 162 cases drawn at random, a wider search from another seed found a top over 0.1 eV lower in r²SCAN for 11, by up to 1.05 eV (65% of its barrier). In 124 cases, VASP's r²SCAN barrier on the same structures differed by 0.01 eV on average (0.9%). A site alone was relaxed once from the clean stack's structure, with no search for lower forms. ", "notes": ["In HSE06 the program warned that an end may lie above its minimum, which would make the barrier from it too low."], "conventions": "The reaction energy is the end's less the start's. Each is this route's own local minimum, with the reactants or the products side by side, and their lowest form can lie well under it. Atoms keep their numbers in the clean stack, but for added ones and the site's own H, which follow those, and z runs across the layers. Each near atom is given in one periodic image, so a bond may cross the cell's edge. An IAO charge is an atom's charge in our DFT code's intrinsic atomic orbitals.", "bonds_in_HSE06": {"broken": ["H293–H294"], "formed": ["N157–H293"]}, "reverse_barrier_eV": {"HSE06": 0.54, "HISS": 0.68, "LC-ωPBE": 0.81, "r²SCAN": 0.37, "r²SCAN+rVV10": 0.4, "RPBE": 0.2}, "agreement_of_the_functionals": {"spread_of_the_barrier": "0.18 eV, or 33% of HSE06's barrier", "all_give_the_reaction_energy_one_sign": false}, "paths": {"HSE06": {"distance_along_it_angstrom": [0.0, 1.58, 3.08, 3.94, 4.66, 6.03, 7.27], "uncorrected_energy_eV": [0.0, 0.19, 0.55, 0.15, 0.06, 0.07, 0.02], "lengths_angstrom": {"N157–H293": [3.42, 2.58, 1.73, 1.03, 1.03, 1.03, 1.03], "H293–H294": [0.74, 0.74, 0.8, 1.7, 1.84, 2.18, 2.46]}}, "r²SCAN": {"distance_along_it_angstrom": [0.0, 0.89, 1.95, 3.01, 3.73, 4.96, 6.01], "uncorrected_energy_eV": [0.0, 0.08, 0.28, 0.55, 0.36, 0.21, 0.17], "lengths_angstrom": {"N157–H293": [3.37, 2.87, 2.39, 1.76, 1.05, 1.03, 1.03], "H293–H294": [0.74, 0.74, 0.74, 0.8, 1.47, 2.3, 2.35]}}}, "hydrogen's_vibrations_in_r²SCAN": {"moving_atoms_with_all_others_held": ["H293", "H294"], "harmonic_modes_per_cm": {"start": [278, 314, 390, 562, 747, 4417], "top": [53, 430, 706, 962, 1054, 3184], "end": [222, 283, 503, 919, 1127, 3233]}, "note": "The top's unstable mode needs atoms that are held here, so it isn't among these, and the top's zero-point term keeps a mode too many.", "zero_point_energy_to_add_eV": {"barrier": {"H": -0.02, "D": -0.014}, "reverse_barrier": {"H": 0.006, "D": 0.004}, "reaction_energy": {"H": -0.026, "D": -0.018}}}, "electrons_in_HSE06": {"gap of Al₀.₂₅Ga₀.₇₅N, eV": 3.72, "start": {"iao_charges": {"H293": 0.0, "H294": -0.01, "N157": -1.0}, "hirshfeld_spins": {"N261": 0.65}, "localised orbitals over the valence edge of Al₀.₂₅Ga₀.₇₅N": [{"eV": 2.0, "spin": "down", "filling": 0.0, "largest_shares": {"N261": 0.61}}]}, "top": {"iao_charges": {"H293": 0.01, "H294": 0.07, "N157": -0.75}, "hirshfeld_spins": {"N157": 0.53, "N243": 0.12, "H294": 0.09}, "localised orbitals over the valence edge of Al₀.₂₅Ga₀.₇₅N": [{"eV": 2.24, "spin": "down", "filling": 0.0, "largest_shares": {"N157": 0.45, "N243": 0.11, "H294": 0.1, "H293": 0.08}}]}, "end": {"iao_charges": {"H293": 0.31, "H294": -0.02, "N157": -0.85}, "hirshfeld_spins": {"H294": 0.67}, "localised orbitals over the valence edge of Al₀.₂₅Ga₀.₇₅N": [{"eV": 4.63, "spin": "down", "filling": 0.0, "largest_shares": {"H294": 0.38}}]}}, "ends_in_HSE06": {"start": [{"atom": "H293", "bonds_angstrom": {"H294": 0.74}}, {"atom": "H294", "bonds_angstrom": {"H293": 0.74}}, {"atom": "N157", "bonds_angstrom": {"Si214": 1.753, "Si201": 1.77, "Ga140": 2.002}, "bond_angles_degrees": [107.4, 115.8, 135.0]}], "end": [{"atom": "H293", "bonds_angstrom": {"N157": 1.026}}, {"atom": "H294", "bonds_angstrom": {}}, {"atom": "N157", "bonds_angstrom": {"H293": 1.026, "Si214": 1.89, "Si201": 1.927, "Ga140": 2.108}, "bond_angles_degrees": [97.5, 99.2, 104.2, 104.8, 114.4, 131.3]}]}, "near_atoms_in_HSE06_angstrom": {"start": {"H294": [-0.2, -0.13, 2.11], "H293": [0.34, -0.63, 2.06], "N243": [1.08, 1.11, -0.86], "Si208": [2.16, -0.1, -0.45], "N157": [-1.54, -1.57, -0.63], "Si214": [-2.31, -0.08, -0.11], "N169": [2.29, -0.31, 1.21], "N290": [-2.02, 1.42, -0.88], "H170": [2.1, 0.47, 1.82], "N266": [2.01, -1.72, -0.98], "N236": [-2.32, 0.19, 1.61], "Ga140": [-1.32, -1.46, -2.62], "N278": [0.32, -3.24, 0.84], "Si231": [1.88, -2.92, 0.21], "Si201": [-1.29, -3.16, 0.08], "H166": [-0.22, 1.48, 3.4], "H178": [-0.62, -2.57, 2.6], "Si191": [-2.5, -1.3, 2.51], "N261": [-4.02, -0.37, -0.67], "N177": [-1.37, -2.3, 3.25], "N281": [-3.68, -1.87, 1.35], "Si165": [0.92, 1.36, 4.31], "N272": [-0.88, -4.54, -0.93], "N257": [1.35, -0.21, 4.85], "H160": [-3.53, -3.66, -1.09]}, "top, those over 0.1 Å from the start": {"H294": [0.0, 0.0, 0.0], "H293": [-0.32, -0.73, 0.08], "Si214": [-2.48, -0.03, -0.13], "Si201": [-1.39, -3.28, 0.11], "H160": [-3.39, -3.59, -1.07]}, "end, those over 0.1 Å from the start": {"H294": [0.04, -0.54, 1.89], "H293": [-0.47, -1.26, -0.4], "N157": [-1.44, -1.52, -0.62], "Si214": [-2.46, 0.0, -0.14], "Ga140": [-1.34, -1.43, -2.72], "Si201": [-1.39, -3.3, 0.1], "H160": [-3.3, -3.54, -1.07]}}, "other_routes_in_r²SCAN": ["It came to the given one's energies again."], "run_times": ["r²SCAN relaxation in our DFT code (292 atoms): 58 s on 16 vCPUs (AMD EPYC).", "r²SCAN single point with a search for lower states in our DFT code, 5 runs (291 to 293 atoms): 137 to 226 s each on 16 vCPUs (AMD EPYC).", "sketches of the reaction's routes from a model of springs: 6 s on 2 vCPUs (AMD EPYC).", "searches for saddles and their ends with a learned potential, and not DFT (293 atoms): 70 s on one shared H100.", "r²SCAN single point in our DFT code, 3 runs (293 atoms): 72 to 85 s each on 16 vCPUs (AMD EPYC).", "r²SCAN relaxation of a reaction's end in our DFT code, 7 runs (291 to 293 atoms): 152 to 570 s each on 16 vCPUs (AMD EPYC, Intel Xeon).", "search of the reaction's routes with the learned potential PET-MAD (293 atoms): 1,816 s on 16 vCPUs (AMD EPYC).", "r²SCAN elastic band in our DFT code, 2 runs (293 atoms): 1,780 to 4,217 s each on 32 vCPUs (AMD EPYC, Intel Xeon).", "HSE06 relaxation in our DFT code (292 atoms): 342 s on 16 vCPUs (AMD EPYC).", "HSE06 single point with a search for lower states in our DFT code, 5 runs (291 to 293 atoms): 37 to 48 s each on one H200.", "HSE06 relaxation of a reaction's end in our DFT code, 3 runs (291 to 293 atoms): 27 to 38 s each on one H200.", "HSE06 elastic band in our DFT code (293 atoms): 403 s on one H200.", "HISS single point with a search for lower states in our DFT code, 5 runs (291 to 293 atoms): 48 to 74 s each on one H200.", "RPBE single point with a search for lower states in our DFT code, 5 runs (291 to 293 atoms): 109 to 273 s each on 16 vCPUs (AMD EPYC, Intel Xeon).", "r²SCAN+rVV10 single point with a search for lower states in our DFT code, 5 runs (291 to 293 atoms): 241 to 503 s each on 16 vCPUs (AMD EPYC, Intel Xeon).", "LC-ωPBE single point with a search for lower states in our DFT code, 5 runs (291 to 293 atoms): 67 to 108 s each on one H200.", "r²SCAN displacements of hydrogen in our DFT code, 3 runs (293 atoms): 673 to 1,836 s each on 16 vCPUs (AMD EPYC, Intel Xeon)."]}